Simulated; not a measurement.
{"formula": "NaPrW2O8", "space_group": "C2/m", "property": "relaxed structure and formation energy", "method": {"name": "r²SCAN", "program": "our DFT code", "known_error": "On compounds of trivalent lanthanides with 4f in the core in our tests, it missed measured volumes by 1.5% and five formation enthalpies by 0.1 eV per atom on average. Its competing phases and elements may have used any of our builds. Put on one zero, their energies agreed within 0.13 meV per atom in nine of ten, but about one magnetic run in fifty ended in another state."}, "notes": ["A learned potential took the relaxation's first steps, and DFT finished it. No distortion of lower symmetry was looked for, except any that an order of spins or orbitals brings, so the crystal may be unstable against one.", "The values with spin–orbit coupling rest on a further run, with no atom moved. All the others leave it out. In our tests on six compounds, our DFT code and VASP differed by 0.01 eV per atom on average in the coupling's effect on the formation energy.", "The hull is built from a list of measured and predicted phases of these elements, in the same method. Most of those were relaxed by a learned potential and then loosely by DFT, which in a few left the potential's cell as it was.", "A label such as W1 counts that element's sites, in the structure's order.", "The formation energy is relative to bcc Na, double hcp Pr, bcc W and O₂ molecules.", "Our list of phases has no other structure of this formula, so none was compared.", "Pr is calculated as trivalent, with its 4f electrons held in the core, so their moment and levels are left out. Its PAW file is pslibrary's, regenerated with an added f projector that was set by agreement with VASP.", "Holding 4f in the core leaves false steps in formation energy from one lanthanide to the next. In our tests against measurement, and relative to La₂O₃, the sesquioxides in plain r²SCAN are bound too weakly by 0.4 eV for each Pr, 0.25 for Nd and 0.1 for Sm, and too strongly by up to 0.1 for Tb to Er and 0.2 for Tm. Gd's and Lu's, with 4f in the valence, are 0.15 and 0.2 too weak on that scale. The steps are smaller in alloys. The energy above the hull mostly cancels these steps. A frozen 4f shell overstates the lanthanides' contraction. In our r²SCAN tests against measured cells, insulators' volumes were typically 2% too large with Pr or Nd and 1 to 2% too small with Dy to Tm, against 0.5% too large with Y, La or Lu. Pr's filled 4f level can really lie above the anions' bands, and narrow the gap greatly. Pr₂O₃'s measured optical gap is 3.9 eV (quoted by Boust et al., arXiv:2110.00400), while in our test HSE06 gave 5.3 with Pr's 4f shell frozen.", "The gap in r²SCAN is usually too narrow, unless a real 4f level lies inside it.", "Its values with spin–orbit coupling are our DFT code's without it, plus the changes that VASP finds in r²SCAN, since our DFT code can't add it with our PAW files that hold 4f electrons in the core."], "values": {"formation_energy_eV_per_atom": -2.711, "energy_above_hull_meV_per_atom": 0, "band_gap_eV": 4.12, "gap_is_direct": true, "least_direct_gap_eV": 4.12, "density_g_per_cm3": 6.69, "volume_Å3_per_atom": 13.63, "magnetic_order_without_4f_moments": "none", "formation_energy_with_spin_orbit_eV_per_atom": -2.689, "band_gap_with_spin_orbit_eV": 4.06, "least_direct_gap_with_spin_orbit_eV": 4.06, "dimensions_of_bonding": 3, "is_polar": false, "nearest_neighbours_Å": {"W–O": 1.77, "Na–O": 2.33, "Pr–O": 2.41}, "neighbours": {"Na": "8 O at 2.33 to 2.91 Å", "Pr": "8 O at 2.41 to 2.61 Å [PrO₈ square antiprism]", "W1": "6 O (2 at 1.77, 2 at 1.90 and 2 at 2.22 Å) [WO₆ octahedron, uneven bonds, angles 73 to 104°]", "W2": "6 O at 1.78 to 2.16 Å [WO₆ octahedron, uneven bonds, angles 74 to 102°]", "O1": "1 W at 1.84 Å, 1 Na at 2.47 Å and 2 Pr at 2.61 Å", "O2": "3 W (1 at 2.00 and 2 at 2.22 Å) and 1 Na at 2.33 Å", "O3 and O4": "1 W at 1.77 to 1.78 Å, 1 Pr at 2.43 to 2.47 Å and 1 Na at 2.76 to 2.91 Å", "O5": "2 W at 1.90 and 2.16 Å (107° apart), 1 Pr at 2.41 Å and 1 Na at 2.78 Å"}, "shortest_distances_of_other_pairs_Å": {"W–W": 3.26, "Na–W": 3.39, "Pr–W": 3.56, "Na–Pr": 3.71}, "lowest_mixture_of_other_formulas": [{"formula": "Pr2W3O12", "space_group": "C2/c", "share_of_atoms": 0.708, "formation_energy_eV_per_atom": -2.831, "structure_is_from": "the Materials Project"}, {"formula": "Na2WO4", "space_group": "Fd-3m", "share_of_atoms": 0.292, "formation_energy_eV_per_atom": -2.339, "structure_is_from": "the Materials Project"}], "energy_above_that_mixture_meV_per_atom": -23}, "structure": {"cell": {"a": 10.196, "b": 10.968, "c": 7.373, "beta": 127.48}, "sites": [["Na", "4i", 0.2061, 0, 0.5129], ["Pr", "4g", 0, 0.1974, 0], ["W", "4h", 0, 0.3375, 0.5], ["W", "4i", 0.2908, 0, 0.0339], ["O", "4i", 0.0642, 0, 0.8707], ["O", "4i", 0.484, 0, 0.6652], ["O", "8j", 0.0502, 0.2385, 0.3613], ["O", "8j", 0.1797, 0.3752, 0.0912], ["O", "8j", 0.2209, 0.3785, 0.746]], "relaxed_in": "r²SCAN", "before_relaxation": {"source": "a guess, made by putting other elements into another crystal's structure, and relaxing or resizing it with learned potentials", "space_group": "C2/m", "cell": {"a": 10.174, "b": 10.899, "c": 7.359, "beta": 127.21}, "sites": [["Na", "4i", 0.203, 0, 0.5151], ["Pr", "4g", 0, 0.2022, 0], ["W", "4h", 0, 0.3405, 0.5], ["W", "4i", 0.2854, 0, 0.0344], ["O", "4i", 0.0593, 0, 0.8671], ["O", "4i", 0.4835, 0, 0.662], ["O", "8j", 0.0505, 0.2388, 0.3594], ["O", "8j", 0.1806, 0.3753, 0.092], ["O", "8j", 0.223, 0.3768, 0.7506]]}}, "notes_on_the_results": {"notes": ["Through its 8 O, Na shares faces with 2 Pr, edges with 4 W, and corners with 2 Pr and 4 W. Through its 8 O, Pr shares faces with 2 Na, edges with 1 Pr and 2 W, and corners with 2 Na and 6 W. Through its 6 O, W1 shares edges with 2 Na and 3 W, and corners with 2 Na and 4 Pr. Through its 6 O, W2 shares edges with 2 Na, 2 Pr and 2 W, and corners with 2 Na and 2 Pr.", "The relaxed crystal is itself among the listed phases, one built by analogy with a form of KPrW₂O₈.", "No moments survive from a start with parallel spins.", "The band gap is direct, at a point near k = (0, 0.46, 0). Here k is in the reciprocal axes of the conventional cell.", "In VASP's r²SCAN, the gap with spin–orbit coupling is 4.06 eV, against 4.13 eV without it."]}, "run_times": {"relaxation_and_ground_state": ["The learned potential PET-OMat, first guess at the structure, which DFT may not use (24 atoms): 12 s on 4 vCPUs (AMD EPYC).", "Our DFT code, r²SCAN single point (24 atoms, 3×3×3 k-mesh, spin-polarised): 31 s on 4 vCPUs (Intel Xeon).", "Our DFT code, r²SCAN single point (24 atoms, 5×5×5 k-mesh): 17 s on 16 vCPUs (Intel Xeon).", "Our DFT code, r²SCAN relaxation (24 atoms, 3×3×3 k-mesh, 8 steps): 15 s on 16 vCPUs (Intel Xeon).", "Our DFT code, r²SCAN single point with band energies, 2 runs (24 atoms, 3×3×3 k-mesh): 4 s (bands at 19 k-points) and 22 s (bands at 76 k-points) on 16 vCPUs.", "Our DFT code, r²SCAN single point with band energies (24 atoms, 3×3×3 k-mesh, bands at 15 k-points): 30 s on 4 vCPUs (Intel Xeon)."]}}